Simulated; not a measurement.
{"material": "MoSeTe on WSe₂", "family": "stacked monolayers of transition-metal dichalcogenides", "design": {"first": "WSe2", "second": "MoSeTe"}, "what": "The band offsets of one monolayer on another. The barrier for an electron is the second sheet's conduction edge less the first's, and for a hole the first's valence edge less the second's. Where a sheet's two faces are of different elements, the one named last faces the other sheet. A polar sheet's free structure may be given either way up. No sheet's stability was tested. Structures are Cartesian, in Å.", "method": "Each free sheet is relaxed in r²SCAN+rVV10 within its structure type, after a rough relaxation in PBEsol. Its band edges against the vacuum are HSE06's, with r²SCAN's shift by spin–orbit coupling. A slightly strained common cell, relaxed in r²SCAN+rVV10, adds the dipole that joining makes. It stands for a twisted or incommensurate stack, on which the spacing and binding depend. The sheets' mixing of states and screening of each other are left out, as are excitons, and an alloy is one ordered cell. All is in VASP, without spin polarisation.", "check_against_measurements": {"summary": "Five measured barriers for electrons, all between dichalcogenides of Mo, W or Pt, were missed by 0.07 eV on average, and the difference between two that share a sheet by 0.13 eV, against 0.29 for predicting no change. Three are differences of excitons' energies that neglect their binding, so are probably too small (Baranowski 2017, Catanzaro 2023, Zhao 2024), one is converted from a valence offset (Li 2021, with Goryca 2019's gaps), and the only one from tunnelling spectra was missed by 0.26 eV (Zhang 2025). No polar sheet, no sheet of Zr, Hf or Pd, and no gap or binding energy was checked.", "properties": {"barrier for electrons": {"bar": "missed, with only five measured junctions and four independent changes, where it asks for six of each (their error in a change was 0.13 eV, against 0.29 for predicting none)", "least_change_taken_as_resolved": "0.3 eV"}}, "failed": {"barrier for holes": "an error in a change of 1.12 eV, against a bar of 0.35 and 1.07 for predicting no change, mostly through three doubtful measurements among nine"}}, "caution": "Some of these results are doubtful; see the notes after them.", "first": {"name": "WSe2", "formula": "WSe2", "structure_type": "trigonal prisms, like MoS₂", "edges_against_the_facing_vacuum_eV": {"r2SCAN": {"valence": -5.308, "conduction": -3.622}, "HSE06": {"valence": -5.493, "conduction": -3.472}, "HSE06_with_spin_orbit_shift": {"valence": -5.248, "conduction": -3.527}}, "edges_in_this_cell's_zone": ["K", "K"], "gap_eV": 1.72, "least_direct_gap_eV": 1.72, "vacuum_rise_from_far_to_facing_side_eV": -0.0, "before_relaxing": {"symbols": ["Se", "W", "Se"], "cell": [[3.3667, 0.0, 0.0], [-1.68335, 2.915648, 0.0], [0.0, 0.0, 17.362545]], "positions": [[-0.0, 1.943765, 7.0], [0.0, 0.0, 8.681272], [-0.0, 1.943765, 10.362545]]}, "relaxed": {"symbols": ["Se", "W", "Se"], "cell": [[3.304491, 0.0, 0.0], [-1.652245, 2.861773, 0.0], [0.0, 0.0, 17.333978]], "positions": [[-0.0, 1.907849, 7.0], [-0.0, 0.0, 8.666989], [-0.0, 1.907849, 10.333978]]}}, "second": {"name": "MoSeTe", "formula": "MoTeSe", "structure_type": "trigonal prisms, like MoS₂", "edges_against_the_facing_vacuum_eV": {"r2SCAN": {"valence": -4.926, "conduction": -3.547}, "HSE06": {"valence": -5.104, "conduction": -3.388}, "HSE06_with_spin_orbit_shift": {"valence": -4.988, "conduction": -3.395}}, "edges_in_this_cell's_zone": ["K", "K"], "gap_eV": 1.592, "least_direct_gap_eV": 1.592, "vacuum_rise_from_far_to_facing_side_eV": -0.82, "before_relaxing": {"symbols": ["Se", "Mo", "Te"], "cell": [[3.3536, 0.0, 0.0], [-1.6768, 2.904303, 0.0], [0.0, 0.0, 17.613473]], "positions": [[-0.0, 1.936202, 7.0], [0.0, 0.0, 8.674731], [-0.0, 1.936202, 10.613473]]}, "relaxed": {"symbols": ["Se", "Mo", "Te"], "cell": [[3.423682, 0.0, 0.0], [-1.711841, 2.964995, 0.0], [0.0, 0.0, 17.458476]], "positions": [[-0.0, 1.976664, 7.0], [-0.0, 0.0, 8.606471], [-0.0, 1.976664, 10.458476]]}}, "alignment": "type II, with electrons in WSe₂ and holes in MoSeTe, 1.51 eV apart", "barriers_from_first_into_second_eV": {"electron": 0.083, "hole": -0.211}, "stack": {"principal_strains": [[-0.0023, -0.0023], [0.0023, 0.0023]], "spacing_A": 3.756, "rigid_binding_meV_per_A2": 17.43, "rise_of_second_sheet_by_the_dipole_eV": -0.049, "before_relaxing": {"symbols": ["Se", "W", "Se", "Se", "W", "Se", "Se", "W", "Se", "Se", "W", "Se", "Se", "W", "Se", "Se", "W", "Se", "Se", "W", "Se", "Se", "W", "Se", "Se", "W", "Se", "Se", "W", "Se", "Se", "W", "Se", "Se", "W", "Se", "Se", "W", "Se", "Se", "Mo", "Te", "Se", "Mo", "Te", "Se", "Mo", "Te", "Se", "Mo", "Te", "Se", "Mo", "Te", "Se", "Mo", "Te", "Se", "Mo", "Te", "Se", "Mo", "Te", "Se", "Mo", "Te", "Se", "Mo", "Te", "Se", "Mo", "Te", "Se", "Mo", "Te"], "cell": [[11.887277, 0.0, 0.0], [5.943638, 10.294685, 0.0], [0.0, 0.0, 24.221454]], "positions": [[10.515668, 8.182954, 7.0], [9.144059, 9.502786, 8.666989], [10.515668, 8.182954, 10.333978], [13.716089, 7.391056, 7.0], [12.34448, 8.710887, 8.666989], [13.716089, 7.391056, 10.333978], [5.029233, 6.599157, 7.0], [15.544901, 7.918988, 8.666989], [5.029233, 6.599157, 10.333978], [8.229654, 5.807258, 7.0], [6.858044, 7.127089, 8.666989], [8.229654, 5.807258, 10.333978], [11.430075, 5.015359, 7.0], [10.058465, 6.33519, 8.666989], [11.430075, 5.015359, 10.333978], [2.743218, 4.22346, 7.0], [13.258886, 5.543292, 8.666989], [2.743218, 4.22346, 10.333978], [5.943639, 3.431562, 7.0], [4.572029, 4.751393, 8.666989], [5.943639, 3.431562, 10.333978], [9.14406, 2.639663, 7.0], [7.77245, 3.959494, 8.666989], [9.14406, 2.639663, 10.333978], [12.344481, 1.847764, 7.0], [10.972871, 3.167595, 8.666989], [12.344481, 1.847764, 10.333978], [3.657624, 1.055865, 7.0], [2.286015, 2.375696, 8.666989], [3.657624, 1.055865, 10.333978], [6.858045, 0.263966, 7.0], [5.486436, 1.583798, 8.666989], [6.858045, 0.263966, 10.333978], [16.002104, 9.766752, 7.0], [8.686856, 0.791899, 8.666989], [16.002104, 9.766752, 10.333978], [7.315248, 8.974853, 7.0], [0.0, 0.0, 8.666989], [7.315248, 8.974853, 10.333978], [14.178489, 7.033122, 17.221454], [15.169096, 8.748904, 15.614983], [14.178489, 7.033122, 13.762978], [11.20667, 5.317342, 17.221454], [12.197277, 7.033123, 15.614983], [11.20667, 5.317342, 13.762978], [11.20667, 1.88578, 17.221454], [12.197277, 3.601562, 15.614983], [11.20667, 1.88578, 13.762978], [8.234851, 7.033122, 17.221454], [9.225457, 8.748904, 15.614983], [8.234851, 7.033122, 13.762978], [8.234851, 3.601561, 17.221454], [9.225458, 5.317342, 15.614983], [8.234851, 3.601561, 13.762978], [8.234851, 0.169999, 17.221454], [9.225458, 1.885781, 15.614983], [8.234851, 0.169999, 13.762978], [5.263032, 5.317342, 17.221454], [6.253638, 7.033123, 15.614983], [5.263032, 5.317342, 13.762978], [5.263032, 1.88578, 17.221454], [6.253638, 3.601562, 15.614983], [5.263032, 1.88578, 13.762978], [11.20667, 8.748903, 17.221454], [6.253639, 0.17, 15.614983], [11.20667, 8.748903, 13.762978], [2.291212, 3.601561, 17.221454], [3.281819, 5.317342, 15.614983], [2.291212, 3.601561, 13.762978], [2.291213, 0.169999, 17.221454], [3.281819, 1.885781, 15.614983], [2.291213, 0.169999, 13.762978], [5.263031, 8.748903, 17.221454], [0.31, 0.17, 15.614983], [5.263031, 8.748903, 13.762978]]}, "relaxed": {"symbols": ["Se", "W", "Se", "Se", "W", "Se", "Se", "W", "Se", "Se", "W", "Se", "Se", "W", "Se", "Se", "W", "Se", "Se", "W", "Se", "Se", "W", "Se", "Se", "W", "Se", "Se", "W", "Se", "Se", "W", "Se", "Se", "W", "Se", "Se", "W", "Se", "Se", "Mo", "Te", "Se", "Mo", "Te", "Se", "Mo", "Te", "Se", "Mo", "Te", "Se", "Mo", "Te", "Se", "Mo", "Te", "Se", "Mo", "Te", "Se", "Mo", "Te", "Se", "Mo", "Te", "Se", "Mo", "Te", "Se", "Mo", "Te", "Se", "Mo", "Te"], "cell": [[11.887277, 0.0, 0.0], [5.943638, 10.294685, 0.0], [0.0, 0.0, 24.551712]], "positions": [[10.515053, 8.183238, 7.000345], [9.143486, 9.503079, 8.671319], [10.513789, 8.181204, 10.339077], [13.716492, 7.391274, 7.000109], [12.343003, 8.711416, 8.669157], [13.713278, 7.392705, 10.336848], [5.029275, 6.599268, 7.000804], [15.544737, 7.919473, 8.670756], [5.028922, 6.600455, 10.341844], [8.229171, 5.807326, 7.000783], [6.858215, 7.126886, 8.671636], [8.229925, 5.803793, 10.341323], [11.42997, 5.014782, 7.0], [10.058076, 6.334246, 8.668914], [11.431369, 5.013769, 10.335653], [2.743411, 4.223111, 7.000464], [13.259267, 5.54371, 8.667944], [2.745736, 4.226189, 10.338277], [5.943627, 3.431614, 7.001072], [4.573179, 4.75222, 8.669875], [5.944548, 3.431925, 10.34369], [9.144067, 2.639516, 7.000869], [7.772739, 3.958623, 8.670472], [9.144634, 2.637776, 10.342709], [12.344413, 1.847663, 7.000947], [10.973155, 3.166512, 8.670084], [12.346869, 1.848587, 10.340499], [3.65747, 1.055815, 7.000932], [2.286749, 2.376078, 8.670749], [3.6584, 1.057143, 10.343246], [6.858206, 0.264273, 7.000922], [5.486125, 1.584315, 8.670702], [6.855261, 0.264764, 10.342876], [16.002108, 9.766592, 7.001158], [8.686281, 0.791532, 8.671372], [16.000187, 9.767297, 10.342425], [7.315265, 8.974885, 7.001211], [2.2e-05, -0.000235, 8.67193], [7.315524, 8.974151, 10.342799], [14.178632, 7.033121, 17.55171], [15.169984, 8.749158, 15.947158], [14.180679, 7.031394, 14.100058], [11.206654, 5.317368, 17.551712], [12.197808, 7.033571, 15.948394], [11.205339, 5.319178, 14.101145], [11.20676, 1.885668, 17.551579], [12.196653, 3.601254, 15.948005], [11.203743, 1.886597, 14.096554], [8.234762, 7.033225, 17.551569], [9.22574, 8.74932, 15.946894], [8.23519, 7.035031, 14.096173], [8.234835, 3.601773, 17.551464], [9.22444, 5.318005, 15.947634], [8.232807, 3.602795, 14.094656], [8.235063, 0.169993, 17.551453], [9.2251, 1.886387, 15.947141], [8.236183, 0.170809, 14.094781], [5.262998, 5.317433, 17.551501], [6.25346, 7.033012, 15.946578], [5.263204, 5.314504, 14.095227], [5.263035, 1.885671, 17.55141], [6.253331, 3.601262, 15.947178], [5.263971, 1.885363, 14.093592], [11.206667, 8.749021, 17.551614], [6.254532, 0.170388, 15.947297], [11.20978, 8.751029, 14.097754], [2.291179, 3.601543, 17.551661], [3.281989, 5.316247, 15.947805], [2.289735, 3.598795, 14.098647], [2.29117, 0.169852, 17.551506], [3.281994, 1.884826, 15.947144], [2.291496, 0.170354, 14.094948], [5.263139, 8.74907, 17.551572], [0.309865, 0.169861, 15.946307], [5.263563, 8.747847, 14.095123]]}}, "notes_on_the_results": {"warnings": ["One barrier is too near zero for this method to settle the type of alignment."]}, "run_times": ["r²SCAN+rVV10 relaxation of a free sheet in VASP, on 10×10 k-points (3 atoms): 314 s on 16 vCPUs (Intel Xeon).", "r²SCAN and HSE06 bands of a free sheet in VASP, on 18×18 k-points, 2 runs (3 atoms): 209 to 312 s each on 16 vCPUs (Intel Xeon).", "r²SCAN bands of a free sheet with spin–orbit coupling in VASP, on 36×36 k-points, 2 runs (3 atoms): 416 to 575 s each on 16 vCPUs (AMD EPYC, Intel Xeon).", "r²SCAN+rVV10 relaxation of a free sheet in VASP, on 9×9 k-points (3 atoms): 276 s on 16 vCPUs (Intel Xeon).", "r²SCAN+rVV10 search for the stack's spacing in VASP, on 2×2 k-points (75 atoms): 1,766 s on 60 vCPUs (Intel Xeon).", "r²SCAN+rVV10 relaxation of the stack in VASP, on 2×2 k-points (75 atoms): 810 s on 60 vCPUs (Intel Xeon).", "r²SCAN+rVV10 energy and dipole of the stack in VASP, on 2×2 k-points (75 atoms): 497 s on 60 vCPUs (Intel Xeon).", "r²SCAN+rVV10 energy and dipole of the stack's lower sheet in VASP, on 2×2 k-points (39 atoms): 336 s on 60 vCPUs (AMD EPYC).", "r²SCAN+rVV10 energy and dipole of the stack's upper sheet in VASP, on 2×2 k-points (36 atoms): 785 s on 60 vCPUs (AMD EPYC)."]}